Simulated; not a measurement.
{"reaction": "TeMeBr → TeMe + Br", "what": "Loss of Br from bromo(methyl)tellurium as a radical, in the gas", "ligands": {"Me": "methyl"}, "about": "Each species is calculated as one uncharged molecule in vacuum, in its lowest form found, whatever its form in a real solid, liquid or vapour. Molecules are chosen to fill series, and some have never been made.", "series": ["Loss of Br from MMeBr as a radical, in the gas", "Loss of X from TeMeX as a radical, in the gas", "Loss of Br from TeBrZ as a radical, in the gas"], "method": {"program": "Our DFT code, in Gaussian basis sets, with all electrons and scalar relativity (X2C).", "structures": "Shapes, conformers and spins were searched with the learned potential OrbMol-v2. The lowest few of each spin were then relaxed in PBE0-D3(BJ), which also gave the harmonic vibrations. That used x2c-TZVPPall on C and H, and the energies' basis on other atoms.", "energies": "Single points on those structures, each with a search for lower electronic states, in x2c-TZVPPall (quadruple zeta from K on) with added diffuse functions, and with no counterpoise correction. Open shells are unrestricted, and so is a singlet where that lowers it. Each species has the spin that is lowest in ωB97M-V, which is the main method. ωB97M(2) is a double hybrid.", "CCSD(T)": "On restricted Hartree–Fock orbitals, in x2c-TZVPPall, plus MP2's change on going to x2c-QZVPPall with added diffuse functions. Hf to Hg instead have cc-pwCVTZ-PP and cc-pwCVQZ-PP, with core potentials. The valence is correlated, with any shells just under it, and the rest is frozen. It isn't extrapolated to a complete basis.", "ωB97M-V in PySCF": "A repeat in a second code, PySCF, on the same structures, in def2-TZVPPD, which has core potentials beyond Kr and otherwise no relativity.", "thermal_terms": "An ideal gas at 1 bar, of rigid rotors with PBE0-D3(BJ)'s unscaled harmonic vibrations. The entropy of modes under about 100 cm⁻¹ is damped by Grimme's formula. Only one conformer counts, so entropies and free energies of floppy molecules are rough. All the methods share these terms, and the spin–orbit shift.", "charges_and_bond_orders": "Intrinsic charges and spin populations come from our DFT code's own form of intrinsic atomic orbitals, and bond orders are Wiberg–Mayer indices in similar orbitals.", "spin_orbit_coupling": "Its shift is that of self-consistent two-component PBE0, in a triple-zeta basis with spin–orbit core potentials on heavy atoms. A light degenerate radical has its first-order lowering instead, and a free F, Cl or Br atom has its hydride's shift plus that lowering (an atom's from our DFT code's built-in PBE atom)."}, "check_against_measurements": "On 36 measured main-group bond enthalpies (nearly all to H, halogens or alkyls, and none of them to Ga or In), ωB97M-V is off by a mean of 10 kJ/mol (3.1%), and passes the marks that were set beforehand. Its changes between like molecules are 18% off, and 40 of the 40 clear ones have the right sign. The other methods' mean errors are PBE0-D3(BJ) 4.7% on 39, r²SCAN-D4 5.4% on 39, ωB97M(2) 3.3%, CCSD(T) 3.3% on 38. Cases that the two ωB97M functionals were probably fitted to don't count for those.", "check_of_the_search": "Of 139 random reactions that were searched again, with 2.5 times the effort and other random starts, 0 of 263 species and 2 of 32 saddles came out over 4 kJ/mol lower. The largest fall in a barrier was 41 kJ/mol (13%). The reaction enthalpies moved by a mean of 0.1 kJ/mol (0.04%). That leaves out 1 whose repeat hadn't ended.", "doubts": ["TeMe has a degenerate ground state, whose spin–orbit lowering (about 22 kJ/mol to first order) is treated only roughly, and may be missed in part or wholly. Every method shares that error."], "products_less_reactants": {"enthalpy_at_298_K_kJ_per_mol": {"ωB97M-V": 200.8, "PBE0-D3(BJ)": 216.0, "r²SCAN-D4": 214.1, "ωB97M(2)": 212.7, "CCSD(T)": 208.1, "ωB97M-V in PySCF": 201.6}, "agreement": "The 6 values agree on its sign. They span 15 kJ/mol, or 8% of ωB97M-V's.", "its_parts_kJ_per_mol": {"ωB97M-V electronic energy": 242.6, "spin–orbit shift": -37.1, "PBE0-D3(BJ) zero-point energy": -6.7, "heating to 298 K": 2.0}, "PBE0-D3(BJ)_entropy_at_298_K_J_per_mol_K": 112, "ωB97M-V_Gibbs_energy_at_1_bar_kJ_per_mol": {"298 K": 167, "500 K": 144, "700 K": 121}, "D3(BJ)_dispersion's_part_of_PBE0's_value_kJ_per_mol": 6.3}, "the_broken_bond_in_PBE0-D3(BJ)": {"ligand": "Br", "distances_Å": {"Te–Br": 2.489}, "bond_order": 0.93, "relaxed_force_constant_N_per_m": 200, "ligand's_intrinsic_charge_e": -0.26, "ligand's_Bader_charge_e": -0.38, "electronic_energy_to_part_the_unrelaxed_fragments_kJ_per_mol": 257, "their_relaxation_afterwards_kJ_per_mol": {"the rest": 0, "the ligand": 0}}, "ceilings_on_the_rate": {"method": "A rough ceiling, as no path was searched: the equilibrium constant, times the rate at which the two products would rejoin if every collision of hard spheres 5 Å across did so, and at most kT/h. A barrier to rejoining, a change of spin or the need to line up makes the real rate lower, perhaps by powers of ten. It's the forward rate alone, in the high-pressure limit, so a small molecule at a reactor's pressure can be far slower, and a surface far faster. The rates aren't checked against measurements, and an error of 10 kJ/mol changes one 8-fold at 300 °C. The methods share their entropies, whose error can be tenfold too, and isn't in the spread.", "200 °C": {"log10_of_the_rate_per_s": {"ωB97M-V": -6.5, "PBE0-D3(BJ)": -8.2, "r²SCAN-D4": -8.0, "ωB97M(2)": -7.8, "CCSD(T)": -7.3}, "spread_across_methods_in_powers_of_ten": 1.7, "in_ωB97M-V": {"set_by": "the products' parting", "ΔH_kJ_per_mol": 201, "log10_of_the_prefactor_of_exp(−ΔH/RT)_per_s": 15.6}}, "300 °C": {"log10_of_the_rate_per_s": {"ωB97M-V": -2.7, "PBE0-D3(BJ)": -4.1, "r²SCAN-D4": -3.9, "ωB97M(2)": -3.8, "CCSD(T)": -3.3}, "spread_across_methods_in_powers_of_ten": 1.4, "in_ωB97M-V": {"set_by": "the products' parting", "ΔH_kJ_per_mol": 201, "log10_of_the_prefactor_of_exp(−ΔH/RT)_per_s": 15.6}}, "400 °C": {"log10_of_the_rate_per_s": {"ωB97M-V": 0.0, "PBE0-D3(BJ)": -1.2, "r²SCAN-D4": -1.0, "ωB97M(2)": -0.9, "CCSD(T)": -0.6}, "spread_across_methods_in_powers_of_ten": 1.2, "in_ωB97M-V": {"set_by": "the products' parting", "ΔH_kJ_per_mol": 201, "log10_of_the_prefactor_of_exp(−ΔH/RT)_per_s": 15.6}}}, "species": [{"species": "TeMeBr", "name": "bromo(methyl)tellurium", "formula": "CH3BrTe", "spin": "singlet", "starts_relaxed": {"by the learned potential": 24, "by DFT, until clearly higher": 3}, "in_PBE0-D3(BJ)": {"bonds_to_the_centre": [{"ligand": "Me", "count": 1, "distances_Å": {"Te–C": 2.129}, "bond_order": 1.0, "relaxed_force_constant_N_per_m": 220, "ligand's_intrinsic_charge_e": -0.12}, {"ligand": "Br", "count": 1, "distances_Å": {"Te–Br": 2.489}, "bond_order": 0.93, "relaxed_force_constant_N_per_m": 200, "ligand's_intrinsic_charge_e": -0.26}], "angles_degrees": {"Br–Te–C": [95]}, "centre's_charge_e": {"intrinsic": 0.38, "Bader": 0.56}, "dipole_moment_D": 2.24, "highest_filled_level_eV": -6.15, "orbital_gap_eV": 3.78, "zero_point_energy_kJ_per_mol": 97.8, "entropy_at_298_K_J_per_mol_K": 326, "strongest_harmonic_infrared_bands_[cm⁻¹,km/mol]": [[263, 10], [834, 8], [852, 5], [1437, 7], [1459, 10]], "atoms_Å": "Te 0.000 0.000 0.000; C -0.188 0.639 -2.022; H -1.160 1.128 -2.096; H -0.155 -0.225 -2.680; H 0.603 1.345 -2.255; Br 2.252 -1.020 -0.285"}}, {"species": "TeMe", "name": "methyltellurium", "formula": "CH3Te", "spin": "doublet", "⟨S²⟩_in_ωB97M-V": 0.753, "starts_relaxed": {"by the learned potential": 16, "by DFT, until clearly higher": 3}, "in_PBE0-D3(BJ)": {"bonds_to_the_centre": [{"ligand": "Me", "count": 1, "distances_Å": {"Te–C": 2.135}, "bond_order": 1.03, "relaxed_force_constant_N_per_m": 219, "ligand's_intrinsic_charge_e": -0.12}], "centre's_charge_e": {"intrinsic": 0.12, "Bader": 0.19}, "centre's_intrinsic_spin_population": 1.0, "dipole_moment_D": 1.29, "highest_filled_level_eV": -5.91, "orbital_gap_eV": 2.19, "zero_point_energy_kJ_per_mol": 91.1, "entropy_at_298_K_J_per_mol_K": 263, "strongest_harmonic_infrared_bands_[cm⁻¹,km/mol]": [[441, 16], [544, 4], [1250, 7], [1456, 10], [3070, 5]], "atoms_Å": "Te 0.000 0.000 0.000; C -0.967 1.304 1.387; H -1.546 2.053 0.854; H -0.231 1.764 2.041; H -1.639 0.683 1.980"}}, {"species": "Br", "name": "bromine atom", "formula": "Br", "smiles": "[Br]", "spin": "doublet", "⟨S²⟩_in_ωB97M-V": 0.752}], "run_times": ["search over shapes, conformers and spins, with the learned potential OrbMol-v2, 2 runs (5 to 6 atoms): 19 to 23 s each on 4 vCPUs (AMD EPYC).", "PBE0-D3(BJ) relaxations and vibrations, in our DFT code, 3 runs (1 to 6 atoms): 7 to 169 s each on 4 vCPUs (AMD EPYC, Intel Xeon).", "single points in four functionals, with PBE0's charges and bond orders, in our DFT code, 3 runs (1 to 6 atoms): 12 to 89 s each on 4 vCPUs (AMD EPYC, Intel Xeon).", "PBE0 single points without and with spin–orbit coupling, in our DFT code, 3 runs (2 to 6 atoms): 3 to 15 s each on 4 vCPUs (AMD EPYC).", "CCSD(T) in a triple-zeta basis, and MP2 in a quadruple-zeta one, in our DFT code, 2 runs (5 to 6 atoms): 23 to 40 s each on 8 vCPUs (AMD EPYC).", "CCSD(T) in a triple-zeta basis, and MP2 in a quadruple-zeta one, in our DFT code (1 atoms): 4 s on 4 vCPUs (AMD EPYC).", "PBE0-D3(BJ) single points of the two unrelaxed fragments, in our DFT code (5 atoms): 9 s on 4 vCPUs (AMD EPYC)."]}